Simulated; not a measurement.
{"formula": "ErPdBi", "space_group": "F-43m", "property": "stiffness", "units": {"bulk modulus": "GPa", "isotropic shear modulus": "GPa", "isotropic Young's modulus": "GPa", "elastic constant C₁₁": "GPa", "elastic constant C₁₂": "GPa", "elastic constant C₁₃": "GPa", "elastic constant C₃₃": "GPa", "elastic constant C₄₄": "GPa", "elastic constant C₆₆": "GPa"}, "notes": ["The starting structure is a calculated one from the Materials Project, with 3 atoms in the primitive cell.", "Our PAW files hold the 4f electrons of Er in the core, as those of a trivalent ion, so its 4f moments and levels are left out unless a method treats that shell by name.", "A method without structure_from relaxed the crystal itself. Its time sums all of its runs on this crystal, with any search of magnetic orders. A method with structure_from starts from that ground state, whose runs its time leaves out, and so does one with relaxed_again_from, which then relaxes the crystal by its own method. Runs on elements and free atoms, which many crystals share, are mostly left out too. Machines differ, so like runs' times can differ severalfold. K-points are counted before symmetry."], "notes_on_several_methods": [{"methods": ["B3LYP", "PBE0", "r²SCAN0", "r²SCANh"], "note": "With unscreened exchange a metal's shear constants may be further off."}, {"methods": ["B3LYP", "HSE06", "PBE0", "r²SCAN0", "r²SCANh"], "note": "Those differ slightly, which adds to the error of any difference between the runs, and can by itself fail a check."}], "calculated": {"the local density approximation": [{"method": "LDA", "program": "our DFT code", "structure_from": "LDA", "calculation": "small strains", "values": {"bulk modulus": 101, "isotropic shear modulus": 46.3, "isotropic Young's modulus": 121, "isotropic Poisson's ratio": 0.301, "elastic constant C₁₁": 159, "elastic constant C₁₂": 72.0, "elastic constant C₁₃": 72.0, "elastic constant C₃₃": 159, "elastic constant C₄₄": 48.2, "elastic constant C₆₆": 48.2}, "vCPU_hours": 0.25, "longest_run": "Our DFT code, LDA relaxation in a fixed cell for the elastic constants (3 atoms, 16×16×16 k-mesh, 5 steps): 29 s on 16 vCPUs (AMD EPYC)"}], "GGAs": [{"method": "AM05", "program": "VASP 6.6.1", "structure_from": "AM05", "calculation": "small strains", "values": {"bulk modulus": 91.1, "isotropic shear modulus": 43.4, "isotropic Young's modulus": 112, "isotropic Poisson's ratio": 0.294, "elastic constant C₁₁": 145, "elastic constant C₁₂": 64.0, "elastic constant C₁₃": 64.0, "elastic constant C₃₃": 145, "elastic constant C₄₄": 45.4, "elastic constant C₆₆": 45.4}}, {"method": "BLYP", "program": "our DFT code", "structure_from": "BLYP", "calculation": "small strains", "values": {"bulk modulus": 70.7, "isotropic shear modulus": 30.8, "isotropic Young's modulus": 80.6, "isotropic Poisson's ratio": 0.31, "elastic constant C₁₁": 106, "elastic constant C₁₂": 52.7, "elastic constant C₁₃": 52.7, "elastic constant C₃₃": 106, "elastic constant C₄₄": 33.7, "elastic constant C₆₆": 33.7}, "vCPU_hours": 0.23, "longest_run": "Our DFT code, BLYP relaxation in a fixed cell for the elastic constants (3 atoms, 15×15×15 k-mesh, 4 steps): 35 s on 16 vCPUs (Intel Xeon)"}, {"method": "PBE", "program": "our DFT code", "structure_from": "PBE", "calculation": "small strains", "values": {"bulk modulus": 81.0, "isotropic shear modulus": 37.6, "isotropic Young's modulus": 97.6, "isotropic Poisson's ratio": 0.299, "elastic constant C₁₁": 127, "elastic constant C₁₂": 58.0, "elastic constant C₁₃": 58.0, "elastic constant C₃₃": 127, "elastic constant C₄₄": 39.8, "elastic constant C₆₆": 39.8}, "vCPU_hours": 0.18, "longest_run": "Our DFT code, PBE relaxation in a fixed cell for the elastic constants (3 atoms, 16×16×16 k-mesh, 4 steps): 21 s on 16 vCPUs (AMD EPYC)"}, {"method": "PBEsol", "program": "our DFT code", "structure_from": "PBEsol", "calculation": "small strains", "values": {"bulk modulus": 92.5, "isotropic shear modulus": 43.3, "isotropic Young's modulus": 112, "isotropic Poisson's ratio": 0.298, "elastic constant C₁₁": 147, "elastic constant C₁₂": 65.4, "elastic constant C₁₃": 65.4, "elastic constant C₃₃": 147, "elastic constant C₄₄": 45.1, "elastic constant C₆₆": 45.1}, "vCPU_hours": 0.2, "longest_run": "Our DFT code, PBEsol relaxation in a fixed cell for the elastic constants (3 atoms, 16×16×16 k-mesh, 4 steps): 26 s on 16 vCPUs (AMD EPYC)"}, {"method": "revPBE", "program": "our DFT code", "structure_from": "revPBE", "calculation": "small strains", "values": {"bulk modulus": 75.7, "isotropic shear modulus": 35.6, "isotropic Young's modulus": 92.4, "isotropic Poisson's ratio": 0.296, "elastic constant C₁₁": 119, "elastic constant C₁₂": 54.1, "elastic constant C₁₃": 54.1, "elastic constant C₃₃": 119, "elastic constant C₄₄": 38.0, "elastic constant C₆₆": 38.0}, "vCPU_hours": 0.2, "longest_run": "Our DFT code, revPBE relaxation in a fixed cell for the elastic constants (3 atoms, 16×16×16 k-mesh, 4 steps): 29 s on 16 vCPUs (AMD EPYC)"}, {"method": "RPBE", "program": "our DFT code", "structure_from": "RPBE", "calculation": "small strains", "values": {"bulk modulus": 73.8, "isotropic shear modulus": 34.9, "isotropic Young's modulus": 90.4, "isotropic Poisson's ratio": 0.296, "elastic constant C₁₁": 116, "elastic constant C₁₂": 52.8, "elastic constant C₁₃": 52.8, "elastic constant C₃₃": 116, "elastic constant C₄₄": 37.3, "elastic constant C₆₆": 37.3}, "vCPU_hours": 0.26, "longest_run": "Our DFT code, RPBE relaxation in a fixed cell for the elastic constants (3 atoms, 16×16×16 k-mesh, 4 steps): 39 s on 16 vCPUs (Intel Xeon)"}], "GGAs with dispersion forces": [{"method": "BEEF-vdW", "program": "VASP 6.6.1", "structure_from": "BEEF-vdW", "calculation": "small strains", "values": {"bulk modulus": 75.6, "isotropic shear modulus": 34.5, "isotropic Young's modulus": 89.7, "isotropic Poisson's ratio": 0.302, "elastic constant C₁₁": 116, "elastic constant C₁₂": 55.3, "elastic constant C₁₃": 55.3, "elastic constant C₃₃": 116, "elastic constant C₄₄": 37.5, "elastic constant C₆₆": 37.5}}, {"method": "optB86b-vdW", "program": "VASP 6.6.1", "structure_from": "optB86b-vdW", "calculation": "small strains", "values": {"bulk modulus": 88.5, "isotropic shear modulus": 39.9, "isotropic Young's modulus": 104, "isotropic Poisson's ratio": 0.304, "elastic constant C₁₁": 138, "elastic constant C₁₂": 63.8, "elastic constant C₁₃": 63.8, "elastic constant C₃₃": 138, "elastic constant C₄₄": 41.8, "elastic constant C₆₆": 41.8}}, {"method": "optB88-vdW", "program": "VASP 6.6.1", "structure_from": "optB88-vdW", "calculation": "small strains", "values": {"bulk modulus": 84.8, "isotropic shear modulus": 37.0, "isotropic Young's modulus": 97.0, "isotropic Poisson's ratio": 0.309, "elastic constant C₁₁": 130, "elastic constant C₁₂": 62.1, "elastic constant C₁₃": 62.1, "elastic constant C₃₃": 130, "elastic constant C₄₄": 39.2, "elastic constant C₆₆": 39.2}}, {"method": "PBE+D3", "program": "our DFT code", "structure_from": "PBE+D3", "calculation": "small strains", "values": {"bulk modulus": 90.0, "isotropic shear modulus": 42.0, "isotropic Young's modulus": 109, "isotropic Poisson's ratio": 0.298, "elastic constant C₁₁": 142, "elastic constant C₁₂": 63.9, "elastic constant C₁₃": 63.9, "elastic constant C₃₃": 142, "elastic constant C₄₄": 43.9, "elastic constant C₆₆": 43.9}, "vCPU_hours": 0.2, "longest_run": "Our DFT code, PBE+D3 relaxation in a fixed cell for the elastic constants (3 atoms, 16×16×16 k-mesh, 4 steps): 25 s on 16 vCPUs (AMD EPYC)"}, {"method": "rev-vdW-DF2", "program": "VASP 6.6.1", "structure_from": "rev-vdW-DF2", "calculation": "small strains", "values": {"bulk modulus": 87.0, "isotropic shear modulus": 39.2, "isotropic Young's modulus": 102, "isotropic Poisson's ratio": 0.304, "elastic constant C₁₁": 136, "elastic constant C₁₂": 62.7, "elastic constant C₁₃": 62.7, "elastic constant C₃₃": 136, "elastic constant C₄₄": 41.1, "elastic constant C₆₆": 41.1}}, {"method": "revPBE+D3", "program": "our DFT code", "structure_from": "revPBE+D3", "calculation": "small strains", "values": {"bulk modulus": 92.1, "isotropic shear modulus": 43.6, "isotropic Young's modulus": 113, "isotropic Poisson's ratio": 0.296, "elastic constant C₁₁": 146, "elastic constant C₁₂": 64.9, "elastic constant C₁₃": 64.9, "elastic constant C₃₃": 146, "elastic constant C₄₄": 45.6, "elastic constant C₆₆": 45.6}, "vCPU_hours": 0.22, "longest_run": "Our DFT code, revPBE+D3 relaxation in a fixed cell for the elastic constants (3 atoms, 16×16×16 k-mesh, 4 steps): 28 s on 16 vCPUs (AMD EPYC)"}, {"method": "rVV10", "program": "VASP 6.6.1", "structure_from": "rVV10", "calculation": "small strains", "values": {"bulk modulus": 79.7, "isotropic shear modulus": 34.3, "isotropic Young's modulus": 90.0, "isotropic Poisson's ratio": 0.312, "elastic constant C₁₁": 121, "elastic constant C₁₂": 59.0, "elastic constant C₁₃": 59.0, "elastic constant C₃₃": 121, "elastic constant C₄₄": 36.6, "elastic constant C₆₆": 36.6}}, {"method": "vdW-DF-cx", "program": "VASP 6.6.1", "structure_from": "vdW-DF-cx", "calculation": "small strains", "values": {"bulk modulus": 91.9, "isotropic shear modulus": 42.0, "isotropic Young's modulus": 109, "isotropic Poisson's ratio": 0.302, "elastic constant C₁₁": 145, "elastic constant C₁₂": 65.5, "elastic constant C₁₃": 65.5, "elastic constant C₃₃": 145, "elastic constant C₄₄": 43.7, "elastic constant C₆₆": 43.7}}, {"method": "vdW-DF2", "program": "VASP 6.6.1", "structure_from": "vdW-DF2", "calculation": "small strains", "values": {"bulk modulus": 66.4, "isotropic shear modulus": 26.4, "isotropic Young's modulus": 70.0, "isotropic Poisson's ratio": 0.324, "elastic constant C₁₁": 96.8, "elastic constant C₁₂": 51.2, "elastic constant C₁₃": 51.2, "elastic constant C₃₃": 96.8, "elastic constant C₄₄": 29.2, "elastic constant C₆₆": 29.2}}, {"method": "vdW-DF3-opt2", "program": "VASP 6.6.1", "structure_from": "vdW-DF3-opt2", "calculation": "small strains", "values": {"bulk modulus": 88.2, "isotropic shear modulus": 39.6, "isotropic Young's modulus": 103, "isotropic Poisson's ratio": 0.305, "elastic constant C₁₁": 137, "elastic constant C₁₂": 63.6, "elastic constant C₁₃": 63.6, "elastic constant C₃₃": 137, "elastic constant C₄₄": 41.5, "elastic constant C₆₆": 41.5}}], "meta-GGAs": [{"method": "LAK", "program": "VASP 6.6.1", "structure_from": "LAK", "calculation": "small strains", "values": {"bulk modulus": 75.6, "isotropic shear modulus": 36.3, "isotropic Young's modulus": 93.8, "isotropic Poisson's ratio": 0.293, "elastic constant C₁₁": 117, "elastic constant C₁₂": 55.1, "elastic constant C₁₃": 55.1, "elastic constant C₃₃": 117, "elastic constant C₄₄": 40.5, "elastic constant C₆₆": 40.5}}, {"method": "MS2", "program": "VASP 6.6.1", "structure_from": "MS2", "calculation": "small strains", "values": {"bulk modulus": 93.6, "isotropic shear modulus": 44.8, "isotropic Young's modulus": 116, "isotropic Poisson's ratio": 0.294, "elastic constant C₁₁": 150, "elastic constant C₁₂": 65.7, "elastic constant C₁₃": 65.7, "elastic constant C₃₃": 150, "elastic constant C₄₄": 46.9, "elastic constant C₆₆": 46.9}}, {"method": "OFR2", "program": "VASP 6.6.1", "structure_from": "OFR2", "calculation": "small strains", "values": {"bulk modulus": 93.7, "isotropic shear modulus": 43.4, "isotropic Young's modulus": 113, "isotropic Poisson's ratio": 0.3, "elastic constant C₁₁": 147, "elastic constant C₁₂": 67.0, "elastic constant C₁₃": 67.0, "elastic constant C₃₃": 147, "elastic constant C₄₄": 45.7, "elastic constant C₆₆": 45.7}}, {"method": "revTPSS", "program": "VASP 6.6.1", "structure_from": "revTPSS", "calculation": "small strains", "values": {"bulk modulus": 91.1, "isotropic shear modulus": 42.7, "isotropic Young's modulus": 111, "isotropic Poisson's ratio": 0.297, "elastic constant C₁₁": 145, "elastic constant C₁₂": 64.2, "elastic constant C₁₃": 64.2, "elastic constant C₃₃": 145, "elastic constant C₄₄": 44.4, "elastic constant C₆₆": 44.4}}, {"method": "r²SCAN", "program": "our DFT code", "structure_from": "r²SCAN", "calculation": "small strains", "values": {"bulk modulus": 90.4, "isotropic shear modulus": 42.9, "isotropic Young's modulus": 111, "isotropic Poisson's ratio": 0.295, "elastic constant C₁₁": 142, "elastic constant C₁₂": 64.3, "elastic constant C₁₃": 64.3, "elastic constant C₃₃": 142, "elastic constant C₄₄": 45.6, "elastic constant C₆₆": 45.6}, "vCPU_hours": 0.28, "longest_run": "Our DFT code, r²SCAN relaxation in a fixed cell for the elastic constants (3 atoms, 16×16×16 k-mesh, 4 steps): 36 s on 16 vCPUs (AMD EPYC)"}, {"method": "r²SCAN", "program": "VASP 6.6.1", "structure_from": "r²SCAN", "calculation": "small strains", "values": {"bulk modulus": 90.9, "isotropic shear modulus": 42.7, "isotropic Young's modulus": 111, "isotropic Poisson's ratio": 0.297, "elastic constant C₁₁": 143, "elastic constant C₁₂": 65.0, "elastic constant C₁₃": 65.0, "elastic constant C₃₃": 143, "elastic constant C₄₄": 45.5, "elastic constant C₆₆": 45.5}}, {"method": "r²SCAN+D3", "program": "our DFT code", "structure_from": "r²SCAN+D3", "calculation": "small strains", "values": {"bulk modulus": 94.6, "isotropic shear modulus": 45.0, "isotropic Young's modulus": 117, "isotropic Poisson's ratio": 0.295, "elastic constant C₁₁": 150, "elastic constant C₁₂": 67.0, "elastic constant C₁₃": 67.0, "elastic constant C₃₃": 150, "elastic constant C₄₄": 47.7, "elastic constant C₆₆": 47.7}, "vCPU_hours": 0.33, "longest_run": "Our DFT code, r²SCAN+D3 relaxation in a fixed cell for the elastic constants (3 atoms, 16×16×16 k-mesh, 5 steps): 44 s on 16 vCPUs (AMD EPYC)"}, {"method": "r²SCAN+D4", "program": "our DFT code", "structure_from": "r²SCAN+D4", "calculation": "small strains", "values": {"bulk modulus": 92.6, "isotropic shear modulus": 43.9, "isotropic Young's modulus": 114, "isotropic Poisson's ratio": 0.295, "elastic constant C₁₁": 146, "elastic constant C₁₂": 65.8, "elastic constant C₁₃": 65.8, "elastic constant C₃₃": 146, "elastic constant C₄₄": 46.6, "elastic constant C₆₆": 46.6}, "vCPU_hours": 0.43, "longest_run": "Our DFT code, r²SCAN+D4 relaxation in a fixed cell for the elastic constants (3 atoms, 16×16×16 k-mesh, 5 steps): 53 s on 16 vCPUs (AMD EPYC)"}, {"method": "r²SCAN+rVV10", "program": "our DFT code", "structure_from": "r²SCAN+rVV10", "calculation": "small strains", "values": {"bulk modulus": 94.5, "isotropic shear modulus": 44.6, "isotropic Young's modulus": 116, "isotropic Poisson's ratio": 0.296, "elastic constant C₁₁": 149, "elastic constant C₁₂": 67.1, "elastic constant C₁₃": 67.1, "elastic constant C₃₃": 149, "elastic constant C₄₄": 47.1, "elastic constant C₆₆": 47.1}, "vCPU_hours": 0.38, "longest_run": "Our DFT code, r²SCAN+rVV10 relaxation in a fixed cell for the elastic constants (3 atoms, 16×16×16 k-mesh, 5 steps): 47 s on 16 vCPUs (AMD EPYC)"}, {"method": "SCAN", "program": "VASP 6.6.1", "structure_from": "SCAN", "calculation": "small strains", "values": {"bulk modulus": 95.9, "isotropic shear modulus": 47.9, "isotropic Young's modulus": 123, "isotropic Poisson's ratio": 0.286, "elastic constant C₁₁": 156, "elastic constant C₁₂": 65.8, "elastic constant C₁₃": 65.8, "elastic constant C₃₃": 156, "elastic constant C₄₄": 49.8, "elastic constant C₆₆": 49.8}}], "hybrid functionals": [{"method": "B3LYP", "program": "our DFT code", "structure_from": "B3LYP", "calculation": "small strains in a hybrid", "notes": ["Our DFT code strained the relaxed crystal in B3LYP. Its stresses are corrected for a coarse k-mesh by runs of r²SCAN."], "values": {"bulk modulus": 79.2, "isotropic shear modulus": 36.9, "isotropic Young's modulus": 95.8, "isotropic Poisson's ratio": 0.298, "elastic constant C₁₁": 121, "elastic constant C₁₂": 58.5, "elastic constant C₁₃": 58.5, "elastic constant C₃₃": 121, "elastic constant C₄₄": 41.3, "elastic constant C₆₆": 41.3}, "vCPU_hours": 2.6, "longest_run": "Our DFT code, B3LYP relaxation in a fixed cell for the elastic constants (3 atoms, 7×7×7 k-mesh, 4 steps): 2.8 min on 16 vCPUs (Intel Xeon)", "notes_on_the_results": {"notes": ["With 512 k-points on the coarse mesh in place of 343, the bulk and shear moduli are 79.1 and 36.9 GPa, and single strains' stiffnesses move by up to 1%."]}}, {"method": "HSE06", "program": "our DFT code", "structure_from": "HSE06", "calculation": "small strains in HSE06", "notes": ["Our DFT code strained the relaxed crystal in HSE06. Its stresses are corrected for a coarse k-mesh by runs of r²SCAN."], "values": {"bulk modulus": 88.7, "isotropic shear modulus": 43.9, "isotropic Young's modulus": 113, "isotropic Poisson's ratio": 0.288, "elastic constant C₁₁": 140, "elastic constant C₁₂": 62.7, "elastic constant C₁₃": 62.7, "elastic constant C₃₃": 140, "elastic constant C₄₄": 47.5, "elastic constant C₆₆": 47.5}, "vCPU_hours": 3.5, "longest_run": "Our DFT code, HSE06 single point for the elastic constants (3 atoms, 8×8×8 k-mesh): 4.5 min on 16 vCPUs (AMD EPYC)", "notes_on_the_results": {"notes": ["With 512 k-points on the coarse mesh in place of 343, the bulk and shear moduli are 88.7 and 43.9 GPa, and single strains' stiffnesses move by up to 1%."]}}, {"method": "HSE06+D3", "program": "our DFT code", "structure_from": "HSE06+D3", "calculation": "small strains in HSE06", "notes": ["Our DFT code strained the relaxed crystal in HSE06+D3. Its stresses aren't corrected for its coarse k-mesh, since r²SCAN may not hold this insulator's state."], "values": {"bulk modulus": 103, "isotropic shear modulus": 50.7, "isotropic Young's modulus": 131, "isotropic Poisson's ratio": 0.289, "elastic constant C₁₁": 165, "elastic constant C₁₂": 72.5, "elastic constant C₁₃": 72.5, "elastic constant C₃₃": 165, "elastic constant C₄₄": 53.8, "elastic constant C₆₆": 53.8}, "vCPU_hours": 0.48, "longest_run": "Our DFT code, HSE06+D3 relaxation in a fixed cell for the elastic constants (3 atoms, 5×5×5 k-mesh, 4 steps): 54 s on 16 vCPUs (AMD EPYC)"}, {"method": "PBE0", "program": "our DFT code", "structure_from": "PBE0", "calculation": "small strains in a hybrid", "notes": ["Our DFT code strained the relaxed crystal in PBE0. Its stresses are corrected for a coarse k-mesh by runs of r²SCAN."], "values": {"bulk modulus": 89.6, "isotropic shear modulus": 44.9, "isotropic Young's modulus": 115, "isotropic Poisson's ratio": 0.285, "elastic constant C₁₁": 142, "elastic constant C₁₂": 63.3, "elastic constant C₁₃": 63.3, "elastic constant C₃₃": 142, "elastic constant C₄₄": 48.9, "elastic constant C₆₆": 48.9}, "vCPU_hours": 2.1, "longest_run": "Our DFT code, PBE0 relaxation in a fixed cell for the elastic constants (3 atoms, 7×7×7 k-mesh, 3 steps): 2.2 min on 16 vCPUs (AMD EPYC)", "notes_on_the_results": {"notes": ["With 512 k-points on the coarse mesh in place of 343, the bulk and shear moduli are 89.8 and 45.0 GPa, and single strains' stiffnesses move by up to 1%."]}}, {"method": "r²SCAN0", "program": "our DFT code", "structure_from": "r²SCAN0", "calculation": "small strains in a hybrid", "notes": ["Our DFT code strained the relaxed crystal in r²SCAN0. Its stresses are corrected for a coarse k-mesh by runs of r²SCAN."], "values": {"bulk modulus": 95.8, "isotropic shear modulus": 48.3, "isotropic Young's modulus": 124, "isotropic Poisson's ratio": 0.284, "elastic constant C₁₁": 152, "elastic constant C₁₂": 67.4, "elastic constant C₁₃": 67.4, "elastic constant C₃₃": 152, "elastic constant C₄₄": 52.6, "elastic constant C₆₆": 52.6}, "vCPU_hours": 3.3, "longest_run": "Our DFT code, r²SCAN0 relaxation in a fixed cell for the elastic constants (3 atoms, 7×7×7 k-mesh, 3 steps): 3.1 min on 16 vCPUs (AMD EPYC)", "notes_on_the_results": {"notes": ["With 512 k-points on the coarse mesh in place of 343, the bulk and shear moduli are 95.7 and 48.3 GPa, and single strains' stiffnesses move by up to 1%."]}}, {"method": "r²SCANh", "program": "our DFT code", "structure_from": "r²SCANh", "calculation": "small strains in a hybrid", "notes": ["Our DFT code strained the relaxed crystal in r²SCANh. Its stresses are corrected for a coarse k-mesh by runs of r²SCAN."], "values": {"bulk modulus": 92.6, "isotropic shear modulus": 45.0, "isotropic Young's modulus": 116, "isotropic Poisson's ratio": 0.291, "elastic constant C₁₁": 147, "elastic constant C₁₂": 65.5, "elastic constant C₁₃": 65.5, "elastic constant C₃₃": 147, "elastic constant C₄₄": 48.2, "elastic constant C₆₆": 48.2}, "vCPU_hours": 2.0, "longest_run": "Our DFT code, r²SCANh relaxation in a fixed cell for the elastic constants (3 atoms, 7×7×7 k-mesh, 3 steps): 2.0 min on 16 vCPUs (AMD EPYC)", "notes_on_the_results": {"notes": ["With 512 k-points on the coarse mesh in place of 343, the bulk and shear moduli are 92.6 and 45.1 GPa, and single strains' stiffnesses move by up to 1%."]}}]}, "without_a_value": [{"methods": ["small strains in a hybrid, on HSEsol in our DFT code"], "why": "It ran, and gave no value of this that we count. Its report says: There are no reliable elastic constants in HSEsol. A cell loses over half of its gap, as it does where the electrons end in another state."}]}